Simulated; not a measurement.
{"formula": "Y2RhCu2", "space_group": "C2/m", "property": "electric field gradients and quadrupole couplings", "method": {"name": "r²SCAN", "program": "dft", "known_error": "In our tests on 74 crystals, 83 quadrupole couplings of various elements lay typically 10% from the measured ones, and within 25% four times in five, though small ones can be far off."}, "notes": ["The gradients are for atoms at rest. Vzz is the tensor's principal value of largest size. A coupling is the size of eQVzz/h, for the isotope's tabulated quadrupole moment Q (Stone, IAEA, INDC(NDS)-0833, 2021). A site's number counts its element's sites in the structure's order."], "caution": "Some of these results are doubtful; see the notes after them.", "values": {"sites": {"Y1": {"Vzz_1e21_V_per_m2": 3.77, "asymmetry": 0.5}, "Y2": {"Vzz_1e21_V_per_m2": 4.22, "asymmetry": 0.05}, "Rh": {"Vzz_1e21_V_per_m2": -7.97, "asymmetry": 0.55}, "Cu1": {"Vzz_1e21_V_per_m2": 2.14, "asymmetry": 0.7, "Vzz_axis": "at 79° to its shortest bond (to Rh)", "isotope": "63Cu", "quadrupole_coupling_size_MHz": 11.4, "highest_NQR_line_MHz": 6.13}, "Cu2": {"Vzz_1e21_V_per_m2": -6.12, "asymmetry": 0.12, "Vzz_axis": "at 43° to its shortest bond (to Cu)", "isotope": "63Cu", "quadrupole_coupling_size_MHz": 32.6, "highest_NQR_line_MHz": 16.3}}}, "structure": {"cell": {"a": 9.956, "b": 3.987, "c": 10.791, "beta": 113.55}, "sites": [["Y", "4i", 0.0166, 0, 0.3419], ["Y", "4i", 0.1966, 0, 0.1221], ["Rh", "4i", 0.2861, 0, 0.6765], ["Cu", "4i", 0.3599, 0, 0.4488], ["Cu", "4i", 0.48, 0, 0.1068]], "relaxed_in": "r²SCAN", "starting_structure": "a calculated one from the Alexandria database"}, "ground_state": {"method": "r²SCAN", "program": "dft", "energy_above_hull_meV_per_atom": 60, "magnetic_order": "none"}, "notes_on_the_results": {"notes": ["By Löwdin's projections, Cu1's d orbitals hold 9.72 electrons, and dxy + dx²−y² − (dxz + dyz)/2 − dz² is −0.01, with z along the axis of Vzz; Cu2's d orbitals hold 9.71 electrons, and dxy + dx²−y² − (dxz + dyz)/2 − dz² is 0.00, with z along the axis of Vzz. These counts move charge from anions to cations, so they compare only between sites with like neighbours, and to about 0.03 electron. A positive imbalance makes Vzz more positive, but uneven p orbitals, which aren't counted, often outweigh it.", "At Y1, Y2 and Rh, a coarser mesh of k-points may change the gradient by up to a quarter, or by 0.04 × 10²¹ V/m² where it is small."]}, "run_times": {"this_property": ["r²SCAN single point with electric field gradients, 2 runs (10 atoms): 31 s (1,024 k-points) and 69 s (2,304 k-points) on 16 vCPUs.", "r²SCAN single point (10 atoms, 540 k-points): 28 s on 16 vCPUs (Intel Xeon).", "Together these used 34 vCPU-minutes."]}}